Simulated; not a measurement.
{"formula": "CsCaCl3", "space_group": "Pm-3m", "property": "the band gap as a Kohn–Sham gap plus an explicit derivative discontinuity", "method": {"name": "the GLLB-SC potential, starting from the crystal as relaxed in r²SCAN+rVV10", "program": "GPAW 26.7.0", "run_in": "GLLB-SC", "in_general": "Kuisma and colleagues' potential (2010) models exact exchange, and jumps when an electron is added. It runs self-consistently on the ground state's structure, in any antiferromagnetic order, without spin–orbit coupling. Against measured gaps (Tran and Blaha's list, 2017), at measured cells, ours err by 0.35 eV without bias for 29 common s–p semiconductors. They average 0.8 eV too high for 19 wide-gap insulators, and 0.9 too low for four copper(I) compounds. GPAW gives the levels and the discontinuity, and our own scripts find the band edges. Any check in JDFTx uses pseudopotentials from an atomic solver of our own, since it can't read GPAW's files."}, "structure": {"cell": {"a": 5.367}, "sites": [["Cs", "1a", 0, 0, 0], ["Ca", "1b", 0.5, 0.5, 0.5], ["Cl", "3c", 0, 0.5, 0.5]], "relaxed_in": "r²SCAN+rVV10", "starting_structure": "the ideal cubic perovskite, at the Materials Project's calculated volume"}, "values": {"band_gap_in_GLLB-SC_in_eV": 9.76, "excess_of_the_least_direct_gap_over_the_band_gap_in_GLLB-SC_in_eV": 0.13}, "notes_on_the_results": {"notes": ["Band gap in GLLB-SC, by GPAW, on the structure that r²SCAN+rVV10 gave: 9.76 eV, indirect, from R to Γ. The least direct gap is 9.89 eV, at Γ.", "The Kohn–Sham levels lie 6.81 eV apart, and the derivative discontinuity raises the empty ones by 2.95 eV.", "Band gap in r²SCAN+rVV10 itself, by our DFT code in the ground state: 6.11 eV, indirect, from R to Γ."]}, "run_times": {"this_calculation": ["GPAW, GLLB-SC ground state and band-edge search (5 atoms, 54 k-points): 76 s on 16 vCPUs (AMD EPYC)."]}}